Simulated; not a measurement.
{"formula": "C10H11ClO4S", "space_group": "P2_1", "property": "Bader charges", "method": {"name": "r²SCAN+rVV10, with Bader's analysis of the density", "program": "our DFT code", "known_error": "In our tests on over 100 crystals, our DFT code's and VASP's mean charges of an element differed by 0.01 e in the median, and by about 0.3 e at most, in perchlorates, where our DFT code's match a calculation with all the electrons."}, "notes": ["Sites are numbered by element in the order of the structure's list, and are given only where an element's atoms differ by 0.05 e or more.", "A Bader charge is not an oxidation state: in a salt it's usually smaller, and in an alloy it also counts how the atoms share the space.", "Our own script averages the atoms' charges, and gives any maximum of the density on a bond between two like atoms of a non-metal or metalloid to those atoms.", "The remaining notes are on the crystal's structure and ground state.", "In a crystal of molecules, the gap in r²SCAN+rVV10 was typically 35 to 45% narrower than by G₀W₀ in our tests."], "values": {"mean_charges_e": {"C": 0.12, "H": 0.09, "O": -1.29, "S": 3.23, "Cl": -0.27}, "charges_of_unlike_sites_e": {"C1": -0.03, "C2": -0.02, "C3": -0.01, "C4": -0.01, "C5": -0.03, "C6": -0.21, "C7": -0.01, "C8": 0.07, "C9": 1.1, "C10": 0.4, "H1": 0.04, "H2": 0.1, "H3": 0.03, "H4": 0.07, "H5": 0.03, "H6": 0.06, "H7": 0.12, "H8": 0.13, "H9": 0.13, "H10": 0.14, "H11": 0.11, "O1": -1.38, "O2": -1.23, "O3": -1.37, "O4": -1.18}, "mean_basin_volumes_Å3": {"C": 9.8, "H": 6.1, "O": 16.0, "S": 5.5, "Cl": 29.2}}, "structure": {"cell": {"a": 10.671, "b": 4.976, "c": 10.831, "beta": 111.9}, "sites": [["C", "2a", -0.0056, 0, 0.294], ["C", "2a", 0.0212, 0.1786, 0.8909], ["C", "2a", 0.0538, 0.8821, 0.2117], ["C", "2a", 0.0644, 0.1847, 0.3908], ["C", "2a", 0.185, 0.9569, 0.2276], ["C", "2a", 0.196, 0.252, 0.4054], ["C", "2a", 0.2574, 0.1404, 0.3245], ["C", "2a", 0.3285, 0.9369, 0.8504], ["C", "2a", 0.437, 0.9012, 0.794], ["C", "2a", 0.4389, 0.1068, 0.6919], ["H", "2a", 0.0246, -0.0149, 0.8442], ["H", "2a", 0.0176, 0.2735, 0.4543], ["H", "2a", 0.0278, 0.6463, 0.0382], ["H", "2a", 0.1081, 0.4469, 0.718], ["H", "2a", 0.1254, 0.2408, 0.9458], ["H", "2a", 0.2311, 0.8719, 0.1625], ["H", "2a", 0.2296, 0.941, 0.7698], ["H", "2a", 0.345, 0.1282, 0.9038], ["H", "2a", 0.3594, 0.1948, 0.3366], ["H", "2a", 0.4347, 0.0006, 0.6021], ["H", "2a", 0.4668, 0.7205, 0.2686], ["O", "2a", 0.2033, 0.672, 0.5545], ["O", "2a", 0.3267, 0.2887, 0.6643], ["O", "2a", 0.4108, 0.5454, 0.5157], ["O", "2a", 0.4789, 0.2254, 0.1737], ["S", "2a", 0.2888, 0.4698, 0.5331], ["Cl", "2a", 0.3298, 0.6764, 0.9624]], "relaxed_in": "r²SCAN+rVV10", "starting_structure": "a measured one from the Crystallography Open Database"}, "ground_state": {"method": "r²SCAN+rVV10", "program": "our DFT code", "energy_above_hull_meV_per_atom": 247, "magnetic_order": "none"}, "notes_on_the_results": {"notes": ["The remaining notes are on the crystal's structure and ground state.", "Its volume ends 6% smaller than in the measured structure from which it began. The calculation leaves out thermal and zero-point expansion."]}, "run_times": {"this_property": ["Our DFT code, r²SCAN+rVV10 single point with Bader charges (54 atoms, 72 k-points): 44 s on 16 vCPUs (AMD EPYC)."]}}